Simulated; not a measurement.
{"formula": "ErS", "space_group": "Fm-3m", "property": "orbital make-up of the electronic states", "method": {"name": "r²SCAN, with Löwdin's projections of the states", "program": "our DFT code", "known_error": "In our tests on 61 crystals, our DFT code and VASP agreed within 0.05 eV on a centre and 1 point on a share nine times in ten, but another choice of orbitals often changes a share by 10 to 60% of itself, and typically moves a centre by 0.1 eV, or by 0.3 for an early metal's d and 0.7 for a metal's p."}, "notes": ["Our DFT code projects the states on free atoms' orbitals, made orthogonal by Löwdin's method, and our own script averages over energy, so counts and shares are approximate.", "A shell's centre is the mean energy of the middle 80% of its filled states, over all its element's atoms, and its marks are the means around their 10% and 90% points. Its count includes its share of the bonds, so a formally empty shell has one too.", "Energies are from the Fermi level, and states are counted down to −17 eV. A shell may have gaps between its marks, so its centre is a mean and needn't be a level. Weight in a distant band can pull a mark far out, and the centre too.", "Densities of states are of both spins, and are converged to about 5%, except beside narrow peaks and in dips. Those at the Fermi level are averaged over about 0.1 eV, so beside a steep edge they take in its tail.", "The rest of the states lies in shells that aren't named, such as most elements' outer s, or in no orbital, as between the atoms. Most metals' empty p shells aren't projected on, so their neighbours' counts and shares take in part of that weight.", "The d shell of Er is wide enough to take in part of the neighbours' states, so its weight in the filled states and at the Fermi level can be too high.", "The remaining notes are on the crystal's structure and ground state.", "Er is calculated as trivalent, with its 4f electrons held in the core, so their moment and levels are left out. Its PAW file is pslibrary's, regenerated with an added f projector that was set by agreement with VASP."], "structure": {"cell": {"a": 5.44}, "sites": [["Er", "4a", 0, 0, 0], ["S", "4b", 0.5, 0.5, 0.5]], "relaxed_in": "r²SCAN", "starting_structure": "a measured one from the Crystallography Open Database"}, "values": {"filled_shells": {"Er 5d": {"electrons_per_atom": 2.3, "centre_eV": null, "lower_mark_eV": null, "upper_mark_eV": -0.4}, "S 3p": {"electrons_per_atom": 4.6, "centre_eV": -5.82, "lower_mark_eV": -7.1, "upper_mark_eV": -4.8}}, "states_at_the_fermi_level_per_eV_per_atom": 0.41, "mean_states_per_eV_per_atom_in_ranges_from_the_fermi_level": {"−1.5 to 0 eV": 0.27, "−0.3 to 0 eV": 0.4, "0 to 0.3 eV": 0.43, "0 to 1.5 eV": 0.52}, "shares_at_the_fermi_level_percent": {"Er 5d": 81, "S 3p": 9, "the rest": 10}, "states_at_the_fermi_level_per_eV_per_atom_of_its_element": {"Er 5d": 0.67, "S 3p": 0.076}}, "ground_state": {"method": "r²SCAN", "program": "our DFT code", "energy_above_hull_meV_per_atom": 0, "magnetic_order_without_4f_moments": "none"}, "notes_on_the_results": {"notes": ["Part of Er 5d lies far down, among the s bands, which pull its lower mark down to −12.5 eV, and can pull its centre too, which comes out at −4.59 eV, so neither is given as a value.", "Within 1.5 eV of the Fermi level the density of states, per eV and atom and averaged over about 0.1 eV, is highest (0.69) at the upper end of that range. Within 1.5 eV of the Fermi level it is lowest (0.16) at the lower end of that range."]}, "run_times": {"this_property": ["Our DFT code, r²SCAN single point with density of states (2 atoms, 11×11×11 k-mesh, 21×21×21 k-mesh for the density of states): 3 s on 4 vCPUs (AMD EPYC)."]}}